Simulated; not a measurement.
{"formula": "CaNi3P2", "space_group": "C2/m", "property": "Bader charges", "method": {"name": "r²SCAN, with Bader's analysis of the density", "program": "our DFT code", "known_error": "In our tests on over 100 crystals, our DFT code's and VASP's mean charges of an element differed by 0.01 e in the median, and by about 0.3 e at most, in perchlorates, where our DFT code's match a calculation with all the electrons."}, "notes": ["Sites are numbered by element in the order of the structure's list, and are given only where an element's atoms differ by 0.05 e or more.", "A Bader charge is not an oxidation state: in a salt it's usually smaller, and in an alloy it also counts how the atoms share the space.", "Our own script averages the atoms' charges, and gives any maximum of the density on a bond between two like atoms of a non-metal or metalloid to those atoms.", "Electrons between the atoms, as in an electride, count as an atom's unless the density has a maximum there."], "values": {"mean_charges_e": {"Ca": 1.38, "Ni": 0.02, "P": -0.72}, "charges_of_unlike_sites_e": {"Ni1": 0.04, "Ni2": 0.07, "Ni3": -0.03, "P1": -0.8, "P2": -0.65}, "mean_basin_volumes_Å3": {"Ca": 12.5, "Ni": 11.7, "P": 17.3}}, "structure": {"cell": {"a": 14.142, "b": 3.69, "c": 6.883, "beta": 113.75}, "sites": [["Ca", "4i", 0.1557, 0, 0.0659], ["Ni", "4i", 0.0434, 0, 0.3631], ["Ni", "4i", 0.3177, 0, 0.5662], ["Ni", "4i", 0.4081, 0, 0.3295], ["P", "4i", 0.1847, 0, 0.663], ["P", "4i", 0.4807, 0, 0.8217]], "relaxed_in": "r²SCAN", "starting_structure": "a calculated one from the Alexandria database"}, "ground_state": {"method": "r²SCAN", "program": "our DFT code", "energy_above_hull_meV_per_atom": 36, "magnetic_order": "none"}, "notes_on_the_results": {"notes": ["The remaining notes are on the crystal's structure and ground state.", "Another structure of this formula, one from Alexandria in space group C2/m too but with its atoms arranged differently, lies 26 meV per atom below the crystal."]}, "run_times": {"this_property": ["Our DFT code, r²SCAN single point with Bader charges (12 atoms, 588 k-points): 13 s on 16 vCPUs (AMD EPYC)."]}}